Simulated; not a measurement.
{"formula": "IrCu2Zn", "space_group": "P4/mmm", "property": "optical response and colour of a metal", "method": {"name": "r²SCAN", "program": "dft", "known_error": "In our tests on 21 metals, its reflectance near 633 nm missed the measured one by 4 percentage points in the median, but by 19 to 28 in copper, TiN and AuAl₂, and in an earlier test by 38 in VN."}, "notes": ["The spectrum is that of independent particles, without local fields or spin–orbit coupling. The free electrons' damping isn't calculated, but taken as 0.1 eV. The transitions between bands are smeared by 0.1 eV, and their lifetimes, which would smooth peaks and dips, are left out.", "A reflectance is a flat surface's at normal incidence, and the colour is that of its mirror reflection in daylight. They and ε are means over polarisations. The film is free-standing and has that mean ε, and the sunlight is AM1.5G. The sphere is far smaller than the wavelength, and a value for a range is a mean over photon energy.", "r²SCAN puts the filled d bands of Cu too high, so any transitions from them begin too low, in a true metal by some tenths of an eV.", "The lowest plasmon is taken as the first energy at which ε₁ rises through zero with an ε₂ under 2, or under 5 if that zero is sharp. The strongest peak of energy loss can lie far higher. Over 8 eV ε₁ often grazes zero, so the plasmon can be many eV wide, and another zero could have counted. Its energy hasn't been tested against measurement."], "structure": {"cell": {"a": 3.657, "c": 3.771}, "sites": [["Ir", "1a", 0, 0, 0], ["Cu", "2e", 0, 0.5, 0.5], ["Zn", "1c", 0.5, 0.5, 0]], "relaxed_in": "r²SCAN", "starting_structure": "a calculated one from the Alexandria database"}, "values": {"unscreened_plasma_energy_of_free_electrons_eV": 5.89, "least_unscreened_plasma_energy_over_polarisations_eV": 5.83, "polarisation_of_plasmon_and_onset": "none, as they are those of the mean ε", "lowest_plasmon_eV": 14.62, "interband_onset_eV": null, "reflectance_percent": {"450 nm": 54, "550 nm": 58, "633 nm": 61, "650 nm": 60}, "permittivity_at_633_nm": {"ε1": -5.4, "ε2": 24}, "interband_ε2": {"0.5 eV": 20, "0.75 eV": 28, "1 eV": 33, "1.25 eV": 23, "1.5 eV": 23, "2 eV": 23, "3 eV": 14, "5 eV": 6.5}, "plasmonic_quality_−ε1/ε2_at_633_nm": 0.22, "colour_CIELAB": {"L*": 81, "a*": 2, "b*": 5, "C*": 5}, "sunlight_absorbed_by_an_opaque_piece_percent": 38, "daylight_through_a_10_nm_film_percent": 24, "width_of_hyperbolic_range_eV": 0.0, "absorption_of_a_small_sphere_in_water_um2_per_um3": {"400 to 700 nm": 16, "700 to 1350 nm": 5.3}, "mean_interband_ε2_from_800_to_2500_nm": 26}, "ground_state": {"method": "r²SCAN", "program": "dft", "energy_above_hull_meV_per_atom": 16, "magnetic_order": "none"}, "notes_on_the_results": {"notes": ["The free electrons' plasma energy is 5.89 eV (5.8 across c and 6.0 along c). The mean ε₁ first rises through zero at 6.51 eV, but with an ε₂ of 5.2 that is too damped to count as a plasmon. The lowest zero that is sharp, or has little loss, is the plasmon at 14.62 eV.", "Up to 8 eV, the mean ε₂ of the transitions between bands has a local peak of 35 at 0.9 eV. It is already over 1 at 0.3 eV, the lowest energy that is looked at, so no onset is given. A clear window, in which it stays under 1 just above the plasmon, is looked for only where the plasmon lies under 5 eV.", "The absorption of a small sphere of it in water has no strong, clear peak between 0.5 and 5 eV, but rises to 70 μm² per μm³ by 5 eV. The sphere's plasmon needs ε₁ near −3.5 and a small ε₂.", "From 6.15 eV to 7.57 eV, ε₁ is negative for one polarisation and positive for another, and that is the widest of several such stretches. But to count as hyperbolic it has to be larger in size than ε₂ in both, and no such range is 0.05 eV wide. Within that stretch it comes nearest at 7.12 eV, where ε is −1.2 + 4.9i across c and 1.3 + 5.2i along c."]}, "run_times": {"this_property": ["r²SCAN single point with independent-particle optics (4 atoms, 1,134 k-points, 567-point k-mesh for the optics, 58 bands, k·p interpolation between the k-points): 33 s on 4 vCPUs (AMD EPYC)."]}}